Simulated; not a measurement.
{"series": "OH, at the dangling bond that H109 leaves in a stack of SiO₂ on relaxed Si₀.₇₅Ge₀.₂₅(001), and in stacks of the same bonding, by the channel's share of Ge", "what_changes": "the channel's share of Ge", "about": "These values are gathered from the members' own records, and the series may have further members that aren't given here. A pair of members is compared in the methods that have both. The methods disagree on it if two put it in opposite orders, each by more than any stated margin, and it's otherwise too close to tell if one is within that margin. Signs are counted likewise. A percentage is null where the mean size is within the margin. Agreement between methods doesn't show that they're right.", "quantities": [{"quantity": "the binding energy against the free atoms or radicals, in eV, with the Fermi level at mid-gap in the material that each member names", "methods_and_checks": [{"for": ["25%: a dangling bond on Ge, backed by three Si, with Si₀.₇₅Ge₀.₂₅"], "about": "Plane-wave PAW DFT, with waves that fade out about a cutoff of 510 eV and end at 561, the one k-point (¼, ¼, ¼) and 0.01 eV of Gaussian smearing. The meta-GGA r²SCAN and the screened hybrid HSE06 each relaxed all the atoms, at a fixed lattice. The learned potential PET-MAD proposed the forms. Each defect is in its lowest held charge, and a group such as OH is whole unless a note says otherwise. A layer's band edges are calculated apart, in the same functional on a k-mesh, and lined up by the potential at its inner atoms. They are the bulk material's, and lack a thin layer's confinement, though a monolayer's are those of the lone sheet. A crystal's have r²SCAN's shift from spin–orbit coupling, which nothing else has, and a glass's lie in the tails of its bands. Against 10 measured activation energies of H₂'s reaction with dangling bonds and of the H's loss, with zero-point terms, HSE06 was 0.35 eV off on average (16% of their size). That missed our marks, but beat predicting no change between like cases. The others' mean misses were: HISS 0.36 eV (17%), r²SCAN 0.39 eV (18%). At the Si and Ge of a channel, its barriers counted from H₂ in the gas were on average 0.33 eV too low (21%), and its energies to free an H atom 0.48 eV too high (18%). Some of the measured barriers count from H₂ dissolved in the oxide, which could move that first error by 0.1 eV (6%) either way. Those are all in Si, SiGe, SiC or SiO₂, and no other material's, passivant's or step's energy was checked. r²SCAN's anharmonic X–H stretches were on average 2.6% from 12 measured ones, some of them on free surfaces. That failed our check, as it did no better between like cases than predicting no change. Against 10 measured levels of dangling bonds at Si and SiC under SiO₂, HSE06 was 0.58 eV off on average (28% of the gap). That failed our check, as it did no better between like cases than predicting no change. On Si its +1/0 levels were on average 0.31 eV too low (28%), and its 0/−1 levels 0.13 eV too high (12%). On SiC those of a C adatom over a second-layer C, which may not be the measured centre, were 2.01 eV too high (62%). Against 46 measured levels of main-group defects in bulk crystals, placed in the middle of such stacks' channels, HSE06 gave a value for 43, and was 0.13 eV off on average (7% of the gap). That missed our marks, but beat predicting no change between like cases. Against 24 measured levels of transition metals placed likewise, HSE06 was 0.18 eV off on average (13% of the gap). That passed our check. Against 9 measured levels in insulators, which are less surely assigned, HSE06 gave a value for 7, and was 0.54 eV off on average (8% of the insulator's calculated gap), mostly too low. That missed our marks, but beat predicting no change between like cases. Against 36 measured valence offsets at insulators, HSE06 was 0.73 eV off on average (36% of their size), mostly too low. That missed our marks, but beat predicting no change between like cases. HSE06's isotropic hyperfine couplings were a median of 22% from 9 measured ones. That missed our marks, but beat predicting no change between like cases. On SiO₂ on relaxed Si₀.₇₅Ge₀.₂₅(001): The alloy's order has two planes of pure Si and two of half Ge in turn, which a trend with depth will follow."}, {"for": ["50%: a dangling bond on Ge, backed by two Si and one Ge, with Si₀.₅Ge₀.₅"], "about": "Plane-wave PAW DFT, with waves that fade out about a cutoff of 510 eV and end at 561, the one k-point (¼, ¼, ¼) and 0.01 eV of Gaussian smearing. The meta-GGA r²SCAN and the screened hybrid HSE06 each relaxed all the atoms, at a fixed lattice. The learned potential PET-MAD proposed the forms. Each defect is in its lowest held charge, and a group such as OH is whole unless a note says otherwise. A layer's band edges are calculated apart, in the same functional on a k-mesh, and lined up by the potential at its inner atoms. They are the bulk material's, and lack a thin layer's confinement, though a monolayer's are those of the lone sheet. A crystal's have r²SCAN's shift from spin–orbit coupling, which nothing else has, and a glass's lie in the tails of its bands. Against 10 measured activation energies of H₂'s reaction with dangling bonds and of the H's loss, with zero-point terms, HSE06 was 0.35 eV off on average (16% of their size). That missed our marks, but beat predicting no change between like cases. The others' mean misses were: HISS 0.36 eV (17%), r²SCAN 0.39 eV (18%). At the Si and Ge of a channel, its barriers counted from H₂ in the gas were on average 0.33 eV too low (21%), and its energies to free an H atom 0.48 eV too high (18%). Some of the measured barriers count from H₂ dissolved in the oxide, which could move that first error by 0.1 eV (6%) either way. Those are all in Si, SiGe, SiC or SiO₂, and no other material's, passivant's or step's energy was checked. r²SCAN's anharmonic X–H stretches were on average 2.6% from 12 measured ones, some of them on free surfaces. That failed our check, as it did no better between like cases than predicting no change. Against 10 measured levels of dangling bonds at Si and SiC under SiO₂, HSE06 was 0.58 eV off on average (28% of the gap). That failed our check, as it did no better between like cases than predicting no change. On Si its +1/0 levels were on average 0.31 eV too low (28%), and its 0/−1 levels 0.13 eV too high (12%). On SiC those of a C adatom over a second-layer C, which may not be the measured centre, were 2.01 eV too high (62%). Against 46 measured levels of main-group defects in bulk crystals, placed in the middle of such stacks' channels, HSE06 gave a value for 43, and was 0.13 eV off on average (7% of the gap). That missed our marks, but beat predicting no change between like cases. Against 24 measured levels of transition metals placed likewise, HSE06 was 0.18 eV off on average (13% of the gap). That passed our check. Against 9 measured levels in insulators, which are less surely assigned, HSE06 gave a value for 7, and was 0.54 eV off on average (8% of the insulator's calculated gap), mostly too low. That missed our marks, but beat predicting no change between like cases. Against 36 measured valence offsets at insulators, HSE06 was 0.73 eV off on average (36% of their size), mostly too low. That missed our marks, but beat predicting no change between like cases. HSE06's isotropic hyperfine couplings were a median of 22% from 9 measured ones. That missed our marks, but beat predicting no change between like cases. For SiO₂ on relaxed Si₀.₅Ge₀.₅(001), the HSE06 barrier for electrons from Si₀.₅Ge₀.₅ into amorphous SiO₂, as a mean over its interfaces, is 0.82 eV (27%) under one laboratory's measurement. "}, {"for": ["75%: a dangling bond on Ge, backed by two Ge and one Si, with Si₀.₂₅Ge₀.₇₅"], "about": "Plane-wave PAW DFT, with waves that fade out about a cutoff of 510 eV and end at 561, the one k-point (¼, ¼, ¼) and 0.01 eV of Gaussian smearing. The meta-GGA r²SCAN and the screened hybrid HSE06 each relaxed all the atoms, at a fixed lattice. The learned potential PET-MAD proposed the forms. Each defect is in its lowest held charge, and a group such as OH is whole unless a note says otherwise. A layer's band edges are calculated apart, in the same functional on a k-mesh, and lined up by the potential at its inner atoms. They are the bulk material's, and lack a thin layer's confinement, though a monolayer's are those of the lone sheet. A crystal's have r²SCAN's shift from spin–orbit coupling, which nothing else has, and a glass's lie in the tails of its bands. Against 10 measured activation energies of H₂'s reaction with dangling bonds and of the H's loss, with zero-point terms, HSE06 was 0.35 eV off on average (16% of their size). That missed our marks, but beat predicting no change between like cases. The others' mean misses were: HISS 0.36 eV (17%), r²SCAN 0.39 eV (18%). At the Si and Ge of a channel, its barriers counted from H₂ in the gas were on average 0.33 eV too low (21%), and its energies to free an H atom 0.48 eV too high (18%). Some of the measured barriers count from H₂ dissolved in the oxide, which could move that first error by 0.1 eV (6%) either way. Those are all in Si, SiGe, SiC or SiO₂, and no other material's, passivant's or step's energy was checked. r²SCAN's anharmonic X–H stretches were on average 2.6% from 12 measured ones, some of them on free surfaces. That failed our check, as it did no better between like cases than predicting no change. Against 10 measured levels of dangling bonds at Si and SiC under SiO₂, HSE06 was 0.58 eV off on average (28% of the gap). That failed our check, as it did no better between like cases than predicting no change. On Si its +1/0 levels were on average 0.31 eV too low (28%), and its 0/−1 levels 0.13 eV too high (12%). On SiC those of a C adatom over a second-layer C, which may not be the measured centre, were 2.01 eV too high (62%). Against 46 measured levels of main-group defects in bulk crystals, placed in the middle of such stacks' channels, HSE06 gave a value for 43, and was 0.13 eV off on average (7% of the gap). That missed our marks, but beat predicting no change between like cases. Against 24 measured levels of transition metals placed likewise, HSE06 was 0.18 eV off on average (13% of the gap). That passed our check. Against 9 measured levels in insulators, which are less surely assigned, HSE06 gave a value for 7, and was 0.54 eV off on average (8% of the insulator's calculated gap), mostly too low. That missed our marks, but beat predicting no change between like cases. Against 36 measured valence offsets at insulators, HSE06 was 0.73 eV off on average (36% of their size), mostly too low. That missed our marks, but beat predicting no change between like cases. HSE06's isotropic hyperfine couplings were a median of 22% from 9 measured ones. That missed our marks, but beat predicting no change between like cases. For SiO₂ on relaxed Si₀.₂₅Ge₀.₇₅(001), the HSE06 barrier for electrons from Si₀.₂₅Ge₀.₇₅ into amorphous SiO₂, as a mean over its interfaces, is 0.81 eV (26%) under one laboratory's measurement. On SiO₂ on relaxed Si₀.₂₅Ge₀.₇₅(001): The alloy's order has two planes of pure Ge and two of half Ge in turn, which a trend with depth will follow."}], "members": [{"member": "25%: a dangling bond on Ge, backed by three Si, with Si₀.₇₅Ge₀.₂₅", "note": "At mid-gap HSE06 has the charge −1 when bare, and 0 with the passivant. The stack was built round an H atom at this site, so a larger passivant may have less room than one that was there as the insulator grew. In HSE06's charge −1 the passivant has left the defect's own atoms, and bonds to Si4. In HSE06's charge −2 the passivant has left the defect's own atoms, and bonds to Si4. With the passivant: In HSE06's charge −1 and −2 every held start rebonded, so that the defect left the site at which it was made, or spread into the glass. A level to a charge that stayed includes that rearrangement, which needn't be undone when the carrier returns. With the passivant: In HSE06's charge −1 and −2 the defect's rebonding has left Ge5 short of a bond, about 5 Å away and 0.5 Å into the Si₀.₇₅Ge₀.₂₅ from interface 2, relaxed Si₀.₇₅Ge₀.₂₅(001) under SiO₂. A carrier on such an atom counts as staying at the defect, but the place given and the model of the images don't follow it there. ", "HSE06": 3.45, "HISS": 3.7, "r²SCAN": 3.48}, {"member": "50%: a dangling bond on Ge, backed by two Si and one Ge, with Si₀.₅Ge₀.₅", "note": "At mid-gap HSE06 has the charge −1 when bare, and 0 with the passivant. The stack was built round an H atom at this site, so a larger passivant may have less room than one that was there as the insulator grew. In HSE06's charge −1 the passivant has left the defect's own atoms, and bonds to Si4. In HSE06's charge −2 the passivant has left the defect's own atoms, and bonds to Si4. With the passivant: In HSE06's charge −1 and −2 every held start rebonded, so that the defect left the site at which it was made, or spread into the glass. A level to a charge that stayed includes that rearrangement, which needn't be undone when the carrier returns. With the passivant: In HSE06's charge −1 and −2 the defect's rebonding has left Ge5 short of a bond, about 5 Å away and 0.5 Å into the Si₀.₅Ge₀.₅ from interface 2, relaxed Si₀.₅Ge₀.₅(001) under SiO₂. A carrier on such an atom counts as staying at the defect, but the place given and the model of the images don't follow it there. ", "HSE06": 3.4, "HISS": 3.63, "r²SCAN": 3.45}, {"member": "75%: a dangling bond on Ge, backed by two Ge and one Si, with Si₀.₂₅Ge₀.₇₅", "note": "At mid-gap HSE06 has the charge −1 when bare, and 0 with the passivant. The stack was built round an H atom at this site, so a larger passivant may have less room than one that was there as the insulator grew. In HSE06's charge −1 the passivant has left the defect's own atoms, and bonds to Si4. In HSE06's charge −2 the passivant has left the defect's own atoms, and bonds to Si4. With the passivant: In HSE06's charge −1 and −2 every held start rebonded, so that the defect left the site at which it was made, or spread into the glass. A level to a charge that stayed includes that rearrangement, which needn't be undone when the carrier returns. With the passivant: In HSE06's charge −1 and −2 the defect's rebonding has left Ge5 short of a bond, about 5 Å away and 0.4 Å into the Si₀.₂₅Ge₀.₇₅ from interface 2, relaxed Si₀.₂₅Ge₀.₇₅(001) under SiO₂. A carrier on such an atom counts as staying at the defect, but the place given and the model of the images don't follow it there. ", "HSE06": 3.33, "HISS": 3.55, "r²SCAN": 3.41}], "agreement": {"margin": 0.05, "all methods": {"on_each_member's_sign": {"agree": 3, "disagree": 0}, "on_each_pair's_order": {"agree": 1, "disagree": 0, "too_close_to_tell": 2}}, "HISS against HSE06": {"on_each_member's_sign": {"agree": 3, "disagree": 0}, "on_each_pair's_order": {"agree": 2, "disagree": 0, "too_close_to_tell": 1}, "mean_difference": 0.233, "mean_absolute_difference_as_percent_of_the_mean_size": 6.9, "mean_absolute_difference_in_changes_between_members_as_percent_of_their_mean_size": 25.0}, "r²SCAN against HSE06": {"on_each_member's_sign": {"agree": 3, "disagree": 0}, "on_each_pair's_order": {"agree": 1, "disagree": 0, "too_close_to_tell": 2}, "mean_difference": 0.0533, "mean_absolute_difference_as_percent_of_the_mean_size": 1.6, "mean_absolute_difference_in_changes_between_members_as_percent_of_their_mean_size": 41.7}}}, {"quantity": "the energy that passivation takes up, in eV, with atoms exchanged with their elements and the Fermi level at mid-gap in the material that each member names", "methods_and_checks": [{"for": ["25%: a dangling bond on Ge, backed by three Si, with Si₀.₇₅Ge₀.₂₅"], "about": "Plane-wave PAW DFT, with waves that fade out about a cutoff of 510 eV and end at 561, the one k-point (¼, ¼, ¼) and 0.01 eV of Gaussian smearing. The meta-GGA r²SCAN and the screened hybrid HSE06 each relaxed all the atoms, at a fixed lattice. The learned potential PET-MAD proposed the forms. Each defect is in its lowest held charge, and a group such as OH is whole unless a note says otherwise. A layer's band edges are calculated apart, in the same functional on a k-mesh, and lined up by the potential at its inner atoms. They are the bulk material's, and lack a thin layer's confinement, though a monolayer's are those of the lone sheet. A crystal's have r²SCAN's shift from spin–orbit coupling, which nothing else has, and a glass's lie in the tails of its bands. Against 10 measured activation energies of H₂'s reaction with dangling bonds and of the H's loss, with zero-point terms, HSE06 was 0.35 eV off on average (16% of their size). That missed our marks, but beat predicting no change between like cases. The others' mean misses were: HISS 0.36 eV (17%), r²SCAN 0.39 eV (18%). At the Si and Ge of a channel, its barriers counted from H₂ in the gas were on average 0.33 eV too low (21%), and its energies to free an H atom 0.48 eV too high (18%). Some of the measured barriers count from H₂ dissolved in the oxide, which could move that first error by 0.1 eV (6%) either way. Those are all in Si, SiGe, SiC or SiO₂, and no other material's, passivant's or step's energy was checked. r²SCAN's anharmonic X–H stretches were on average 2.6% from 12 measured ones, some of them on free surfaces. That failed our check, as it did no better between like cases than predicting no change. Against 10 measured levels of dangling bonds at Si and SiC under SiO₂, HSE06 was 0.58 eV off on average (28% of the gap). That failed our check, as it did no better between like cases than predicting no change. On Si its +1/0 levels were on average 0.31 eV too low (28%), and its 0/−1 levels 0.13 eV too high (12%). On SiC those of a C adatom over a second-layer C, which may not be the measured centre, were 2.01 eV too high (62%). Against 46 measured levels of main-group defects in bulk crystals, placed in the middle of such stacks' channels, HSE06 gave a value for 43, and was 0.13 eV off on average (7% of the gap). That missed our marks, but beat predicting no change between like cases. Against 24 measured levels of transition metals placed likewise, HSE06 was 0.18 eV off on average (13% of the gap). That passed our check. Against 9 measured levels in insulators, which are less surely assigned, HSE06 gave a value for 7, and was 0.54 eV off on average (8% of the insulator's calculated gap), mostly too low. That missed our marks, but beat predicting no change between like cases. Against 36 measured valence offsets at insulators, HSE06 was 0.73 eV off on average (36% of their size), mostly too low. That missed our marks, but beat predicting no change between like cases. HSE06's isotropic hyperfine couplings were a median of 22% from 9 measured ones. That missed our marks, but beat predicting no change between like cases. On SiO₂ on relaxed Si₀.₇₅Ge₀.₂₅(001): The alloy's order has two planes of pure Si and two of half Ge in turn, which a trend with depth will follow."}, {"for": ["50%: a dangling bond on Ge, backed by two Si and one Ge, with Si₀.₅Ge₀.₅"], "about": "Plane-wave PAW DFT, with waves that fade out about a cutoff of 510 eV and end at 561, the one k-point (¼, ¼, ¼) and 0.01 eV of Gaussian smearing. The meta-GGA r²SCAN and the screened hybrid HSE06 each relaxed all the atoms, at a fixed lattice. The learned potential PET-MAD proposed the forms. Each defect is in its lowest held charge, and a group such as OH is whole unless a note says otherwise. A layer's band edges are calculated apart, in the same functional on a k-mesh, and lined up by the potential at its inner atoms. They are the bulk material's, and lack a thin layer's confinement, though a monolayer's are those of the lone sheet. A crystal's have r²SCAN's shift from spin–orbit coupling, which nothing else has, and a glass's lie in the tails of its bands. Against 10 measured activation energies of H₂'s reaction with dangling bonds and of the H's loss, with zero-point terms, HSE06 was 0.35 eV off on average (16% of their size). That missed our marks, but beat predicting no change between like cases. The others' mean misses were: HISS 0.36 eV (17%), r²SCAN 0.39 eV (18%). At the Si and Ge of a channel, its barriers counted from H₂ in the gas were on average 0.33 eV too low (21%), and its energies to free an H atom 0.48 eV too high (18%). Some of the measured barriers count from H₂ dissolved in the oxide, which could move that first error by 0.1 eV (6%) either way. Those are all in Si, SiGe, SiC or SiO₂, and no other material's, passivant's or step's energy was checked. r²SCAN's anharmonic X–H stretches were on average 2.6% from 12 measured ones, some of them on free surfaces. That failed our check, as it did no better between like cases than predicting no change. Against 10 measured levels of dangling bonds at Si and SiC under SiO₂, HSE06 was 0.58 eV off on average (28% of the gap). That failed our check, as it did no better between like cases than predicting no change. On Si its +1/0 levels were on average 0.31 eV too low (28%), and its 0/−1 levels 0.13 eV too high (12%). On SiC those of a C adatom over a second-layer C, which may not be the measured centre, were 2.01 eV too high (62%). Against 46 measured levels of main-group defects in bulk crystals, placed in the middle of such stacks' channels, HSE06 gave a value for 43, and was 0.13 eV off on average (7% of the gap). That missed our marks, but beat predicting no change between like cases. Against 24 measured levels of transition metals placed likewise, HSE06 was 0.18 eV off on average (13% of the gap). That passed our check. Against 9 measured levels in insulators, which are less surely assigned, HSE06 gave a value for 7, and was 0.54 eV off on average (8% of the insulator's calculated gap), mostly too low. That missed our marks, but beat predicting no change between like cases. Against 36 measured valence offsets at insulators, HSE06 was 0.73 eV off on average (36% of their size), mostly too low. That missed our marks, but beat predicting no change between like cases. HSE06's isotropic hyperfine couplings were a median of 22% from 9 measured ones. That missed our marks, but beat predicting no change between like cases. For SiO₂ on relaxed Si₀.₅Ge₀.₅(001), the HSE06 barrier for electrons from Si₀.₅Ge₀.₅ into amorphous SiO₂, as a mean over its interfaces, is 0.82 eV (27%) under one laboratory's measurement. "}, {"for": ["75%: a dangling bond on Ge, backed by two Ge and one Si, with Si₀.₂₅Ge₀.₇₅"], "about": "Plane-wave PAW DFT, with waves that fade out about a cutoff of 510 eV and end at 561, the one k-point (¼, ¼, ¼) and 0.01 eV of Gaussian smearing. The meta-GGA r²SCAN and the screened hybrid HSE06 each relaxed all the atoms, at a fixed lattice. The learned potential PET-MAD proposed the forms. Each defect is in its lowest held charge, and a group such as OH is whole unless a note says otherwise. A layer's band edges are calculated apart, in the same functional on a k-mesh, and lined up by the potential at its inner atoms. They are the bulk material's, and lack a thin layer's confinement, though a monolayer's are those of the lone sheet. A crystal's have r²SCAN's shift from spin–orbit coupling, which nothing else has, and a glass's lie in the tails of its bands. Against 10 measured activation energies of H₂'s reaction with dangling bonds and of the H's loss, with zero-point terms, HSE06 was 0.35 eV off on average (16% of their size). That missed our marks, but beat predicting no change between like cases. The others' mean misses were: HISS 0.36 eV (17%), r²SCAN 0.39 eV (18%). At the Si and Ge of a channel, its barriers counted from H₂ in the gas were on average 0.33 eV too low (21%), and its energies to free an H atom 0.48 eV too high (18%). Some of the measured barriers count from H₂ dissolved in the oxide, which could move that first error by 0.1 eV (6%) either way. Those are all in Si, SiGe, SiC or SiO₂, and no other material's, passivant's or step's energy was checked. r²SCAN's anharmonic X–H stretches were on average 2.6% from 12 measured ones, some of them on free surfaces. That failed our check, as it did no better between like cases than predicting no change. Against 10 measured levels of dangling bonds at Si and SiC under SiO₂, HSE06 was 0.58 eV off on average (28% of the gap). That failed our check, as it did no better between like cases than predicting no change. On Si its +1/0 levels were on average 0.31 eV too low (28%), and its 0/−1 levels 0.13 eV too high (12%). On SiC those of a C adatom over a second-layer C, which may not be the measured centre, were 2.01 eV too high (62%). Against 46 measured levels of main-group defects in bulk crystals, placed in the middle of such stacks' channels, HSE06 gave a value for 43, and was 0.13 eV off on average (7% of the gap). That missed our marks, but beat predicting no change between like cases. Against 24 measured levels of transition metals placed likewise, HSE06 was 0.18 eV off on average (13% of the gap). That passed our check. Against 9 measured levels in insulators, which are less surely assigned, HSE06 gave a value for 7, and was 0.54 eV off on average (8% of the insulator's calculated gap), mostly too low. That missed our marks, but beat predicting no change between like cases. Against 36 measured valence offsets at insulators, HSE06 was 0.73 eV off on average (36% of their size), mostly too low. That missed our marks, but beat predicting no change between like cases. HSE06's isotropic hyperfine couplings were a median of 22% from 9 measured ones. That missed our marks, but beat predicting no change between like cases. For SiO₂ on relaxed Si₀.₂₅Ge₀.₇₅(001), the HSE06 barrier for electrons from Si₀.₂₅Ge₀.₇₅ into amorphous SiO₂, as a mean over its interfaces, is 0.81 eV (26%) under one laboratory's measurement. On SiO₂ on relaxed Si₀.₂₅Ge₀.₇₅(001): The alloy's order has two planes of pure Ge and two of half Ge in turn, which a trend with depth will follow."}], "members": [{"member": "25%: a dangling bond on Ge, backed by three Si, with Si₀.₇₅Ge₀.₂₅", "note": "At mid-gap HSE06 has the charge −1 when bare, and 0 with the passivant. The stack was built round an H atom at this site, so a larger passivant may have less room than one that was there as the insulator grew. In HSE06's charge −1 the passivant has left the defect's own atoms, and bonds to Si4. In HSE06's charge −2 the passivant has left the defect's own atoms, and bonds to Si4. With the passivant: In HSE06's charge −1 and −2 every held start rebonded, so that the defect left the site at which it was made, or spread into the glass. A level to a charge that stayed includes that rearrangement, which needn't be undone when the carrier returns. With the passivant: In HSE06's charge −1 and −2 the defect's rebonding has left Ge5 short of a bond, about 5 Å away and 0.5 Å into the Si₀.₇₅Ge₀.₂₅ from interface 2, relaxed Si₀.₇₅Ge₀.₂₅(001) under SiO₂. A carrier on such an atom counts as staying at the defect, but the place given and the model of the images don't follow it there. ", "HSE06": -3.06, "HISS": -3.48, "r²SCAN": -3.03}, {"member": "50%: a dangling bond on Ge, backed by two Si and one Ge, with Si₀.₅Ge₀.₅", "note": "At mid-gap HSE06 has the charge −1 when bare, and 0 with the passivant. The stack was built round an H atom at this site, so a larger passivant may have less room than one that was there as the insulator grew. In HSE06's charge −1 the passivant has left the defect's own atoms, and bonds to Si4. In HSE06's charge −2 the passivant has left the defect's own atoms, and bonds to Si4. With the passivant: In HSE06's charge −1 and −2 every held start rebonded, so that the defect left the site at which it was made, or spread into the glass. A level to a charge that stayed includes that rearrangement, which needn't be undone when the carrier returns. With the passivant: In HSE06's charge −1 and −2 the defect's rebonding has left Ge5 short of a bond, about 5 Å away and 0.5 Å into the Si₀.₅Ge₀.₅ from interface 2, relaxed Si₀.₅Ge₀.₅(001) under SiO₂. A carrier on such an atom counts as staying at the defect, but the place given and the model of the images don't follow it there. ", "HSE06": -3.01, "HISS": -3.4, "r²SCAN": -3.0}, {"member": "75%: a dangling bond on Ge, backed by two Ge and one Si, with Si₀.₂₅Ge₀.₇₅", "note": "At mid-gap HSE06 has the charge −1 when bare, and 0 with the passivant. The stack was built round an H atom at this site, so a larger passivant may have less room than one that was there as the insulator grew. In HSE06's charge −1 the passivant has left the defect's own atoms, and bonds to Si4. In HSE06's charge −2 the passivant has left the defect's own atoms, and bonds to Si4. With the passivant: In HSE06's charge −1 and −2 every held start rebonded, so that the defect left the site at which it was made, or spread into the glass. A level to a charge that stayed includes that rearrangement, which needn't be undone when the carrier returns. With the passivant: In HSE06's charge −1 and −2 the defect's rebonding has left Ge5 short of a bond, about 5 Å away and 0.4 Å into the Si₀.₂₅Ge₀.₇₅ from interface 2, relaxed Si₀.₂₅Ge₀.₇₅(001) under SiO₂. A carrier on such an atom counts as staying at the defect, but the place given and the model of the images don't follow it there. ", "HSE06": -2.94, "HISS": -3.32, "r²SCAN": -2.96}], "agreement": {"margin": 0.05, "all methods": {"on_each_member's_sign": {"agree": 3, "disagree": 0}, "on_each_pair's_order": {"agree": 1, "disagree": 0, "too_close_to_tell": 2}}, "HISS against HSE06": {"on_each_member's_sign": {"agree": 3, "disagree": 0}, "on_each_pair's_order": {"agree": 2, "disagree": 0, "too_close_to_tell": 1}, "mean_difference": -0.397, "mean_absolute_difference_as_percent_of_the_mean_size": 13.2, "mean_absolute_difference_in_changes_between_members_as_percent_of_their_mean_size": 33.3}, "r²SCAN against HSE06": {"on_each_member's_sign": {"agree": 3, "disagree": 0}, "on_each_pair's_order": {"agree": 1, "disagree": 0, "too_close_to_tell": 2}, "mean_difference": 0.00667, "mean_absolute_difference_as_percent_of_the_mean_size": 0.7, "mean_absolute_difference_in_changes_between_members_as_percent_of_their_mean_size": 41.7}}}, {"quantity": "the level 0/−1 with the passivant, in eV over the valence edge of the material that each member names", "methods_and_checks": [{"for": ["25%: a dangling bond on Ge, backed by three Si, with Si₀.₇₅Ge₀.₂₅"], "about": "Plane-wave PAW DFT, with waves that fade out about a cutoff of 510 eV and end at 561, the one k-point (¼, ¼, ¼) and 0.01 eV of Gaussian smearing. The meta-GGA r²SCAN and the screened hybrid HSE06 each relaxed all the atoms, at a fixed lattice. The learned potential PET-MAD proposed the forms. Each defect is in its lowest held charge, and a group such as OH is whole unless a note says otherwise. A layer's band edges are calculated apart, in the same functional on a k-mesh, and lined up by the potential at its inner atoms. They are the bulk material's, and lack a thin layer's confinement, though a monolayer's are those of the lone sheet. A crystal's have r²SCAN's shift from spin–orbit coupling, which nothing else has, and a glass's lie in the tails of its bands. Against 10 measured activation energies of H₂'s reaction with dangling bonds and of the H's loss, with zero-point terms, HSE06 was 0.35 eV off on average (16% of their size). That missed our marks, but beat predicting no change between like cases. The others' mean misses were: HISS 0.36 eV (17%), r²SCAN 0.39 eV (18%). At the Si and Ge of a channel, its barriers counted from H₂ in the gas were on average 0.33 eV too low (21%), and its energies to free an H atom 0.48 eV too high (18%). Some of the measured barriers count from H₂ dissolved in the oxide, which could move that first error by 0.1 eV (6%) either way. Those are all in Si, SiGe, SiC or SiO₂, and no other material's, passivant's or step's energy was checked. r²SCAN's anharmonic X–H stretches were on average 2.6% from 12 measured ones, some of them on free surfaces. That failed our check, as it did no better between like cases than predicting no change. Against 10 measured levels of dangling bonds at Si and SiC under SiO₂, HSE06 was 0.58 eV off on average (28% of the gap). That failed our check, as it did no better between like cases than predicting no change. On Si its +1/0 levels were on average 0.31 eV too low (28%), and its 0/−1 levels 0.13 eV too high (12%). On SiC those of a C adatom over a second-layer C, which may not be the measured centre, were 2.01 eV too high (62%). Against 46 measured levels of main-group defects in bulk crystals, placed in the middle of such stacks' channels, HSE06 gave a value for 43, and was 0.13 eV off on average (7% of the gap). That missed our marks, but beat predicting no change between like cases. Against 24 measured levels of transition metals placed likewise, HSE06 was 0.18 eV off on average (13% of the gap). That passed our check. Against 9 measured levels in insulators, which are less surely assigned, HSE06 gave a value for 7, and was 0.54 eV off on average (8% of the insulator's calculated gap), mostly too low. That missed our marks, but beat predicting no change between like cases. Against 36 measured valence offsets at insulators, HSE06 was 0.73 eV off on average (36% of their size), mostly too low. That missed our marks, but beat predicting no change between like cases. HSE06's isotropic hyperfine couplings were a median of 22% from 9 measured ones. That missed our marks, but beat predicting no change between like cases. On SiO₂ on relaxed Si₀.₇₅Ge₀.₂₅(001): The alloy's order has two planes of pure Si and two of half Ge in turn, which a trend with depth will follow."}, {"for": ["50%: a dangling bond on Ge, backed by two Si and one Ge, with Si₀.₅Ge₀.₅"], "about": "Plane-wave PAW DFT, with waves that fade out about a cutoff of 510 eV and end at 561, the one k-point (¼, ¼, ¼) and 0.01 eV of Gaussian smearing. The meta-GGA r²SCAN and the screened hybrid HSE06 each relaxed all the atoms, at a fixed lattice. The learned potential PET-MAD proposed the forms. Each defect is in its lowest held charge, and a group such as OH is whole unless a note says otherwise. A layer's band edges are calculated apart, in the same functional on a k-mesh, and lined up by the potential at its inner atoms. They are the bulk material's, and lack a thin layer's confinement, though a monolayer's are those of the lone sheet. A crystal's have r²SCAN's shift from spin–orbit coupling, which nothing else has, and a glass's lie in the tails of its bands. Against 10 measured activation energies of H₂'s reaction with dangling bonds and of the H's loss, with zero-point terms, HSE06 was 0.35 eV off on average (16% of their size). That missed our marks, but beat predicting no change between like cases. The others' mean misses were: HISS 0.36 eV (17%), r²SCAN 0.39 eV (18%). At the Si and Ge of a channel, its barriers counted from H₂ in the gas were on average 0.33 eV too low (21%), and its energies to free an H atom 0.48 eV too high (18%). Some of the measured barriers count from H₂ dissolved in the oxide, which could move that first error by 0.1 eV (6%) either way. Those are all in Si, SiGe, SiC or SiO₂, and no other material's, passivant's or step's energy was checked. r²SCAN's anharmonic X–H stretches were on average 2.6% from 12 measured ones, some of them on free surfaces. That failed our check, as it did no better between like cases than predicting no change. Against 10 measured levels of dangling bonds at Si and SiC under SiO₂, HSE06 was 0.58 eV off on average (28% of the gap). That failed our check, as it did no better between like cases than predicting no change. On Si its +1/0 levels were on average 0.31 eV too low (28%), and its 0/−1 levels 0.13 eV too high (12%). On SiC those of a C adatom over a second-layer C, which may not be the measured centre, were 2.01 eV too high (62%). Against 46 measured levels of main-group defects in bulk crystals, placed in the middle of such stacks' channels, HSE06 gave a value for 43, and was 0.13 eV off on average (7% of the gap). That missed our marks, but beat predicting no change between like cases. Against 24 measured levels of transition metals placed likewise, HSE06 was 0.18 eV off on average (13% of the gap). That passed our check. Against 9 measured levels in insulators, which are less surely assigned, HSE06 gave a value for 7, and was 0.54 eV off on average (8% of the insulator's calculated gap), mostly too low. That missed our marks, but beat predicting no change between like cases. Against 36 measured valence offsets at insulators, HSE06 was 0.73 eV off on average (36% of their size), mostly too low. That missed our marks, but beat predicting no change between like cases. HSE06's isotropic hyperfine couplings were a median of 22% from 9 measured ones. That missed our marks, but beat predicting no change between like cases. For SiO₂ on relaxed Si₀.₅Ge₀.₅(001), the HSE06 barrier for electrons from Si₀.₅Ge₀.₅ into amorphous SiO₂, as a mean over its interfaces, is 0.82 eV (27%) under one laboratory's measurement. "}, {"for": ["75%: a dangling bond on Ge, backed by two Ge and one Si, with Si₀.₂₅Ge₀.₇₅"], "about": "Plane-wave PAW DFT, with waves that fade out about a cutoff of 510 eV and end at 561, the one k-point (¼, ¼, ¼) and 0.01 eV of Gaussian smearing. The meta-GGA r²SCAN and the screened hybrid HSE06 each relaxed all the atoms, at a fixed lattice. The learned potential PET-MAD proposed the forms. Each defect is in its lowest held charge, and a group such as OH is whole unless a note says otherwise. A layer's band edges are calculated apart, in the same functional on a k-mesh, and lined up by the potential at its inner atoms. They are the bulk material's, and lack a thin layer's confinement, though a monolayer's are those of the lone sheet. A crystal's have r²SCAN's shift from spin–orbit coupling, which nothing else has, and a glass's lie in the tails of its bands. Against 10 measured activation energies of H₂'s reaction with dangling bonds and of the H's loss, with zero-point terms, HSE06 was 0.35 eV off on average (16% of their size). That missed our marks, but beat predicting no change between like cases. The others' mean misses were: HISS 0.36 eV (17%), r²SCAN 0.39 eV (18%). At the Si and Ge of a channel, its barriers counted from H₂ in the gas were on average 0.33 eV too low (21%), and its energies to free an H atom 0.48 eV too high (18%). Some of the measured barriers count from H₂ dissolved in the oxide, which could move that first error by 0.1 eV (6%) either way. Those are all in Si, SiGe, SiC or SiO₂, and no other material's, passivant's or step's energy was checked. r²SCAN's anharmonic X–H stretches were on average 2.6% from 12 measured ones, some of them on free surfaces. That failed our check, as it did no better between like cases than predicting no change. Against 10 measured levels of dangling bonds at Si and SiC under SiO₂, HSE06 was 0.58 eV off on average (28% of the gap). That failed our check, as it did no better between like cases than predicting no change. On Si its +1/0 levels were on average 0.31 eV too low (28%), and its 0/−1 levels 0.13 eV too high (12%). On SiC those of a C adatom over a second-layer C, which may not be the measured centre, were 2.01 eV too high (62%). Against 46 measured levels of main-group defects in bulk crystals, placed in the middle of such stacks' channels, HSE06 gave a value for 43, and was 0.13 eV off on average (7% of the gap). That missed our marks, but beat predicting no change between like cases. Against 24 measured levels of transition metals placed likewise, HSE06 was 0.18 eV off on average (13% of the gap). That passed our check. Against 9 measured levels in insulators, which are less surely assigned, HSE06 gave a value for 7, and was 0.54 eV off on average (8% of the insulator's calculated gap), mostly too low. That missed our marks, but beat predicting no change between like cases. Against 36 measured valence offsets at insulators, HSE06 was 0.73 eV off on average (36% of their size), mostly too low. That missed our marks, but beat predicting no change between like cases. HSE06's isotropic hyperfine couplings were a median of 22% from 9 measured ones. That missed our marks, but beat predicting no change between like cases. For SiO₂ on relaxed Si₀.₂₅Ge₀.₇₅(001), the HSE06 barrier for electrons from Si₀.₂₅Ge₀.₇₅ into amorphous SiO₂, as a mean over its interfaces, is 0.81 eV (26%) under one laboratory's measurement. On SiO₂ on relaxed Si₀.₂₅Ge₀.₇₅(001): The alloy's order has two planes of pure Ge and two of half Ge in turn, which a trend with depth will follow."}], "members": [{"member": "25%: a dangling bond on Ge, backed by three Si, with Si₀.₇₅Ge₀.₂₅", "note": "In HSE06 these two charges are never the lowest together. The stack was built round an H atom at this site, so a larger passivant may have less room than one that was there as the insulator grew. In HSE06's charge −1 the passivant has left the defect's own atoms, and bonds to Si4. In HSE06's charge −2 the passivant has left the defect's own atoms, and bonds to Si4. With the passivant: In HSE06's charge −1 and −2 every held start rebonded, so that the defect left the site at which it was made, or spread into the glass. A level to a charge that stayed includes that rearrangement, which needn't be undone when the carrier returns. With the passivant: In HSE06's charge −1 and −2 the defect's rebonding has left Ge5 short of a bond, about 5 Å away and 0.5 Å into the Si₀.₇₅Ge₀.₂₅ from interface 2, relaxed Si₀.₇₅Ge₀.₂₅(001) under SiO₂. A carrier on such an atom counts as staying at the defect, but the place given and the model of the images don't follow it there. ", "HSE06": 1.79, "HISS": 2.05, "TASK": 1.76, "r²SCAN": 1.4}, {"member": "50%: a dangling bond on Ge, backed by two Si and one Ge, with Si₀.₅Ge₀.₅", "note": "In HSE06 these two charges are never the lowest together. The stack was built round an H atom at this site, so a larger passivant may have less room than one that was there as the insulator grew. In HSE06's charge −1 the passivant has left the defect's own atoms, and bonds to Si4. In HSE06's charge −2 the passivant has left the defect's own atoms, and bonds to Si4. With the passivant: In HSE06's charge −1 and −2 every held start rebonded, so that the defect left the site at which it was made, or spread into the glass. A level to a charge that stayed includes that rearrangement, which needn't be undone when the carrier returns. With the passivant: In HSE06's charge −1 and −2 the defect's rebonding has left Ge5 short of a bond, about 5 Å away and 0.5 Å into the Si₀.₅Ge₀.₅ from interface 2, relaxed Si₀.₅Ge₀.₅(001) under SiO₂. A carrier on such an atom counts as staying at the defect, but the place given and the model of the images don't follow it there. ", "HSE06": 1.55, "HISS": 1.81, "TASK": 1.58, "r²SCAN": 1.18}, {"member": "75%: a dangling bond on Ge, backed by two Ge and one Si, with Si₀.₂₅Ge₀.₇₅", "note": "In HSE06 these two charges are never the lowest together. The stack was built round an H atom at this site, so a larger passivant may have less room than one that was there as the insulator grew. In HSE06's charge −1 the passivant has left the defect's own atoms, and bonds to Si4. In HSE06's charge −2 the passivant has left the defect's own atoms, and bonds to Si4. With the passivant: In HSE06's charge −1 and −2 every held start rebonded, so that the defect left the site at which it was made, or spread into the glass. A level to a charge that stayed includes that rearrangement, which needn't be undone when the carrier returns. With the passivant: In HSE06's charge −1 and −2 the defect's rebonding has left Ge5 short of a bond, about 5 Å away and 0.4 Å into the Si₀.₂₅Ge₀.₇₅ from interface 2, relaxed Si₀.₂₅Ge₀.₇₅(001) under SiO₂. A carrier on such an atom counts as staying at the defect, but the place given and the model of the images don't follow it there. ", "HSE06": 1.41, "HISS": 1.65, "TASK": 1.43, "r²SCAN": 1.05}], "agreement": {"margin": 0.05, "HISS against HSE06": {"on_each_member's_sign": {"agree": 3, "disagree": 0}, "on_each_pair's_order": {"agree": 3, "disagree": 0}, "mean_difference": 0.253, "mean_absolute_difference_as_percent_of_the_mean_size": 16.0, "mean_absolute_difference_in_changes_between_members_as_percent_of_their_mean_size": 5.3}, "TASK against HSE06": {"on_each_member's_sign": {"agree": 3, "disagree": 0}, "on_each_pair's_order": {"agree": 3, "disagree": 0}, "mean_difference": 0.00667, "mean_absolute_difference_as_percent_of_the_mean_size": 1.7, "mean_absolute_difference_in_changes_between_members_as_percent_of_their_mean_size": 15.8}, "r²SCAN against HSE06": {"on_each_member's_sign": {"agree": 3, "disagree": 0}, "on_each_pair's_order": {"agree": 3, "disagree": 0}, "mean_difference": -0.373, "mean_absolute_difference_as_percent_of_the_mean_size": 23.6, "mean_absolute_difference_in_changes_between_members_as_percent_of_their_mean_size": 7.9}}}, {"quantity": "the level 0/−2 with the passivant, in eV over the valence edge of the material that each member names", "methods_and_checks": [{"for": ["25%: a dangling bond on Ge, backed by three Si, with Si₀.₇₅Ge₀.₂₅"], "about": "Plane-wave PAW DFT, with waves that fade out about a cutoff of 510 eV and end at 561, the one k-point (¼, ¼, ¼) and 0.01 eV of Gaussian smearing. The meta-GGA r²SCAN and the screened hybrid HSE06 each relaxed all the atoms, at a fixed lattice. The learned potential PET-MAD proposed the forms. Each defect is in its lowest held charge, and a group such as OH is whole unless a note says otherwise. A layer's band edges are calculated apart, in the same functional on a k-mesh, and lined up by the potential at its inner atoms. They are the bulk material's, and lack a thin layer's confinement, though a monolayer's are those of the lone sheet. A crystal's have r²SCAN's shift from spin–orbit coupling, which nothing else has, and a glass's lie in the tails of its bands. Against 10 measured activation energies of H₂'s reaction with dangling bonds and of the H's loss, with zero-point terms, HSE06 was 0.35 eV off on average (16% of their size). That missed our marks, but beat predicting no change between like cases. The others' mean misses were: HISS 0.36 eV (17%), r²SCAN 0.39 eV (18%). At the Si and Ge of a channel, its barriers counted from H₂ in the gas were on average 0.33 eV too low (21%), and its energies to free an H atom 0.48 eV too high (18%). Some of the measured barriers count from H₂ dissolved in the oxide, which could move that first error by 0.1 eV (6%) either way. Those are all in Si, SiGe, SiC or SiO₂, and no other material's, passivant's or step's energy was checked. r²SCAN's anharmonic X–H stretches were on average 2.6% from 12 measured ones, some of them on free surfaces. That failed our check, as it did no better between like cases than predicting no change. Against 10 measured levels of dangling bonds at Si and SiC under SiO₂, HSE06 was 0.58 eV off on average (28% of the gap). That failed our check, as it did no better between like cases than predicting no change. On Si its +1/0 levels were on average 0.31 eV too low (28%), and its 0/−1 levels 0.13 eV too high (12%). On SiC those of a C adatom over a second-layer C, which may not be the measured centre, were 2.01 eV too high (62%). Against 46 measured levels of main-group defects in bulk crystals, placed in the middle of such stacks' channels, HSE06 gave a value for 43, and was 0.13 eV off on average (7% of the gap). That missed our marks, but beat predicting no change between like cases. Against 24 measured levels of transition metals placed likewise, HSE06 was 0.18 eV off on average (13% of the gap). That passed our check. Against 9 measured levels in insulators, which are less surely assigned, HSE06 gave a value for 7, and was 0.54 eV off on average (8% of the insulator's calculated gap), mostly too low. That missed our marks, but beat predicting no change between like cases. Against 36 measured valence offsets at insulators, HSE06 was 0.73 eV off on average (36% of their size), mostly too low. That missed our marks, but beat predicting no change between like cases. HSE06's isotropic hyperfine couplings were a median of 22% from 9 measured ones. That missed our marks, but beat predicting no change between like cases. On SiO₂ on relaxed Si₀.₇₅Ge₀.₂₅(001): The alloy's order has two planes of pure Si and two of half Ge in turn, which a trend with depth will follow."}, {"for": ["50%: a dangling bond on Ge, backed by two Si and one Ge, with Si₀.₅Ge₀.₅"], "about": "Plane-wave PAW DFT, with waves that fade out about a cutoff of 510 eV and end at 561, the one k-point (¼, ¼, ¼) and 0.01 eV of Gaussian smearing. The meta-GGA r²SCAN and the screened hybrid HSE06 each relaxed all the atoms, at a fixed lattice. The learned potential PET-MAD proposed the forms. Each defect is in its lowest held charge, and a group such as OH is whole unless a note says otherwise. A layer's band edges are calculated apart, in the same functional on a k-mesh, and lined up by the potential at its inner atoms. They are the bulk material's, and lack a thin layer's confinement, though a monolayer's are those of the lone sheet. A crystal's have r²SCAN's shift from spin–orbit coupling, which nothing else has, and a glass's lie in the tails of its bands. Against 10 measured activation energies of H₂'s reaction with dangling bonds and of the H's loss, with zero-point terms, HSE06 was 0.35 eV off on average (16% of their size). That missed our marks, but beat predicting no change between like cases. The others' mean misses were: HISS 0.36 eV (17%), r²SCAN 0.39 eV (18%). At the Si and Ge of a channel, its barriers counted from H₂ in the gas were on average 0.33 eV too low (21%), and its energies to free an H atom 0.48 eV too high (18%). Some of the measured barriers count from H₂ dissolved in the oxide, which could move that first error by 0.1 eV (6%) either way. Those are all in Si, SiGe, SiC or SiO₂, and no other material's, passivant's or step's energy was checked. r²SCAN's anharmonic X–H stretches were on average 2.6% from 12 measured ones, some of them on free surfaces. That failed our check, as it did no better between like cases than predicting no change. Against 10 measured levels of dangling bonds at Si and SiC under SiO₂, HSE06 was 0.58 eV off on average (28% of the gap). That failed our check, as it did no better between like cases than predicting no change. On Si its +1/0 levels were on average 0.31 eV too low (28%), and its 0/−1 levels 0.13 eV too high (12%). On SiC those of a C adatom over a second-layer C, which may not be the measured centre, were 2.01 eV too high (62%). Against 46 measured levels of main-group defects in bulk crystals, placed in the middle of such stacks' channels, HSE06 gave a value for 43, and was 0.13 eV off on average (7% of the gap). That missed our marks, but beat predicting no change between like cases. Against 24 measured levels of transition metals placed likewise, HSE06 was 0.18 eV off on average (13% of the gap). That passed our check. Against 9 measured levels in insulators, which are less surely assigned, HSE06 gave a value for 7, and was 0.54 eV off on average (8% of the insulator's calculated gap), mostly too low. That missed our marks, but beat predicting no change between like cases. Against 36 measured valence offsets at insulators, HSE06 was 0.73 eV off on average (36% of their size), mostly too low. That missed our marks, but beat predicting no change between like cases. HSE06's isotropic hyperfine couplings were a median of 22% from 9 measured ones. That missed our marks, but beat predicting no change between like cases. For SiO₂ on relaxed Si₀.₅Ge₀.₅(001), the HSE06 barrier for electrons from Si₀.₅Ge₀.₅ into amorphous SiO₂, as a mean over its interfaces, is 0.82 eV (27%) under one laboratory's measurement. "}, {"for": ["75%: a dangling bond on Ge, backed by two Ge and one Si, with Si₀.₂₅Ge₀.₇₅"], "about": "Plane-wave PAW DFT, with waves that fade out about a cutoff of 510 eV and end at 561, the one k-point (¼, ¼, ¼) and 0.01 eV of Gaussian smearing. The meta-GGA r²SCAN and the screened hybrid HSE06 each relaxed all the atoms, at a fixed lattice. The learned potential PET-MAD proposed the forms. Each defect is in its lowest held charge, and a group such as OH is whole unless a note says otherwise. A layer's band edges are calculated apart, in the same functional on a k-mesh, and lined up by the potential at its inner atoms. They are the bulk material's, and lack a thin layer's confinement, though a monolayer's are those of the lone sheet. A crystal's have r²SCAN's shift from spin–orbit coupling, which nothing else has, and a glass's lie in the tails of its bands. Against 10 measured activation energies of H₂'s reaction with dangling bonds and of the H's loss, with zero-point terms, HSE06 was 0.35 eV off on average (16% of their size). That missed our marks, but beat predicting no change between like cases. The others' mean misses were: HISS 0.36 eV (17%), r²SCAN 0.39 eV (18%). At the Si and Ge of a channel, its barriers counted from H₂ in the gas were on average 0.33 eV too low (21%), and its energies to free an H atom 0.48 eV too high (18%). Some of the measured barriers count from H₂ dissolved in the oxide, which could move that first error by 0.1 eV (6%) either way. Those are all in Si, SiGe, SiC or SiO₂, and no other material's, passivant's or step's energy was checked. r²SCAN's anharmonic X–H stretches were on average 2.6% from 12 measured ones, some of them on free surfaces. That failed our check, as it did no better between like cases than predicting no change. Against 10 measured levels of dangling bonds at Si and SiC under SiO₂, HSE06 was 0.58 eV off on average (28% of the gap). That failed our check, as it did no better between like cases than predicting no change. On Si its +1/0 levels were on average 0.31 eV too low (28%), and its 0/−1 levels 0.13 eV too high (12%). On SiC those of a C adatom over a second-layer C, which may not be the measured centre, were 2.01 eV too high (62%). Against 46 measured levels of main-group defects in bulk crystals, placed in the middle of such stacks' channels, HSE06 gave a value for 43, and was 0.13 eV off on average (7% of the gap). That missed our marks, but beat predicting no change between like cases. Against 24 measured levels of transition metals placed likewise, HSE06 was 0.18 eV off on average (13% of the gap). That passed our check. Against 9 measured levels in insulators, which are less surely assigned, HSE06 gave a value for 7, and was 0.54 eV off on average (8% of the insulator's calculated gap), mostly too low. That missed our marks, but beat predicting no change between like cases. Against 36 measured valence offsets at insulators, HSE06 was 0.73 eV off on average (36% of their size), mostly too low. That missed our marks, but beat predicting no change between like cases. HSE06's isotropic hyperfine couplings were a median of 22% from 9 measured ones. That missed our marks, but beat predicting no change between like cases. For SiO₂ on relaxed Si₀.₂₅Ge₀.₇₅(001), the HSE06 barrier for electrons from Si₀.₂₅Ge₀.₇₅ into amorphous SiO₂, as a mean over its interfaces, is 0.81 eV (26%) under one laboratory's measurement. On SiO₂ on relaxed Si₀.₂₅Ge₀.₇₅(001): The alloy's order has two planes of pure Ge and two of half Ge in turn, which a trend with depth will follow."}], "members": [{"member": "25%: a dangling bond on Ge, backed by three Si, with Si₀.₇₅Ge₀.₂₅", "note": "The stack was built round an H atom at this site, so a larger passivant may have less room than one that was there as the insulator grew. In HSE06's charge −1 the passivant has left the defect's own atoms, and bonds to Si4. In HSE06's charge −2 the passivant has left the defect's own atoms, and bonds to Si4. With the passivant: In HSE06's charge −1 and −2 every held start rebonded, so that the defect left the site at which it was made, or spread into the glass. A level to a charge that stayed includes that rearrangement, which needn't be undone when the carrier returns. With the passivant: In HSE06's charge −1 and −2 the defect's rebonding has left Ge5 short of a bond, about 5 Å away and 0.5 Å into the Si₀.₇₅Ge₀.₂₅ from interface 2, relaxed Si₀.₇₅Ge₀.₂₅(001) under SiO₂. A carrier on such an atom counts as staying at the defect, but the place given and the model of the images don't follow it there. ", "HSE06": 1.38, "HISS": 1.68, "TASK": 1.24, "r²SCAN": 1.04}, {"member": "50%: a dangling bond on Ge, backed by two Si and one Ge, with Si₀.₅Ge₀.₅", "note": "The stack was built round an H atom at this site, so a larger passivant may have less room than one that was there as the insulator grew. In HSE06's charge −1 the passivant has left the defect's own atoms, and bonds to Si4. In HSE06's charge −2 the passivant has left the defect's own atoms, and bonds to Si4. With the passivant: In HSE06's charge −1 and −2 every held start rebonded, so that the defect left the site at which it was made, or spread into the glass. A level to a charge that stayed includes that rearrangement, which needn't be undone when the carrier returns. With the passivant: In HSE06's charge −1 and −2 the defect's rebonding has left Ge5 short of a bond, about 5 Å away and 0.5 Å into the Si₀.₅Ge₀.₅ from interface 2, relaxed Si₀.₅Ge₀.₅(001) under SiO₂. A carrier on such an atom counts as staying at the defect, but the place given and the model of the images don't follow it there. ", "HSE06": 1.2, "HISS": 1.48, "TASK": 1.13, "r²SCAN": 0.88}, {"member": "75%: a dangling bond on Ge, backed by two Ge and one Si, with Si₀.₂₅Ge₀.₇₅", "note": "The stack was built round an H atom at this site, so a larger passivant may have less room than one that was there as the insulator grew. In HSE06's charge −1 the passivant has left the defect's own atoms, and bonds to Si4. In HSE06's charge −2 the passivant has left the defect's own atoms, and bonds to Si4. With the passivant: In HSE06's charge −1 and −2 every held start rebonded, so that the defect left the site at which it was made, or spread into the glass. A level to a charge that stayed includes that rearrangement, which needn't be undone when the carrier returns. With the passivant: In HSE06's charge −1 and −2 the defect's rebonding has left Ge5 short of a bond, about 5 Å away and 0.4 Å into the Si₀.₂₅Ge₀.₇₅ from interface 2, relaxed Si₀.₂₅Ge₀.₇₅(001) under SiO₂. A carrier on such an atom counts as staying at the defect, but the place given and the model of the images don't follow it there. ", "HSE06": 1.06, "HISS": 1.32, "TASK": 0.99, "r²SCAN": 0.74}], "agreement": {"margin": 0.05, "HISS against HSE06": {"on_each_member's_sign": {"agree": 3, "disagree": 0}, "on_each_pair's_order": {"agree": 3, "disagree": 0}, "mean_difference": 0.28, "mean_absolute_difference_as_percent_of_the_mean_size": 23.1, "mean_absolute_difference_in_changes_between_members_as_percent_of_their_mean_size": 12.5}, "TASK against HSE06": {"on_each_member's_sign": {"agree": 3, "disagree": 0}, "on_each_pair's_order": {"agree": 3, "disagree": 0}, "mean_difference": -0.0933, "mean_absolute_difference_as_percent_of_the_mean_size": 7.7, "mean_absolute_difference_in_changes_between_members_as_percent_of_their_mean_size": 21.9}, "r²SCAN against HSE06": {"on_each_member's_sign": {"agree": 3, "disagree": 0}, "on_each_pair's_order": {"agree": 3, "disagree": 0}, "mean_difference": -0.327, "mean_absolute_difference_as_percent_of_the_mean_size": 26.9, "mean_absolute_difference_in_changes_between_members_as_percent_of_their_mean_size": 6.2}}}, {"quantity": "the level −1/−2 with the passivant, in eV over the valence edge of the material that each member names", "methods_and_checks": [{"for": ["25%: a dangling bond on Ge, backed by three Si, with Si₀.₇₅Ge₀.₂₅"], "about": "Plane-wave PAW DFT, with waves that fade out about a cutoff of 510 eV and end at 561, the one k-point (¼, ¼, ¼) and 0.01 eV of Gaussian smearing. The meta-GGA r²SCAN and the screened hybrid HSE06 each relaxed all the atoms, at a fixed lattice. The learned potential PET-MAD proposed the forms. Each defect is in its lowest held charge, and a group such as OH is whole unless a note says otherwise. A layer's band edges are calculated apart, in the same functional on a k-mesh, and lined up by the potential at its inner atoms. They are the bulk material's, and lack a thin layer's confinement, though a monolayer's are those of the lone sheet. A crystal's have r²SCAN's shift from spin–orbit coupling, which nothing else has, and a glass's lie in the tails of its bands. Against 10 measured activation energies of H₂'s reaction with dangling bonds and of the H's loss, with zero-point terms, HSE06 was 0.35 eV off on average (16% of their size). That missed our marks, but beat predicting no change between like cases. The others' mean misses were: HISS 0.36 eV (17%), r²SCAN 0.39 eV (18%). At the Si and Ge of a channel, its barriers counted from H₂ in the gas were on average 0.33 eV too low (21%), and its energies to free an H atom 0.48 eV too high (18%). Some of the measured barriers count from H₂ dissolved in the oxide, which could move that first error by 0.1 eV (6%) either way. Those are all in Si, SiGe, SiC or SiO₂, and no other material's, passivant's or step's energy was checked. r²SCAN's anharmonic X–H stretches were on average 2.6% from 12 measured ones, some of them on free surfaces. That failed our check, as it did no better between like cases than predicting no change. Against 10 measured levels of dangling bonds at Si and SiC under SiO₂, HSE06 was 0.58 eV off on average (28% of the gap). That failed our check, as it did no better between like cases than predicting no change. On Si its +1/0 levels were on average 0.31 eV too low (28%), and its 0/−1 levels 0.13 eV too high (12%). On SiC those of a C adatom over a second-layer C, which may not be the measured centre, were 2.01 eV too high (62%). Against 46 measured levels of main-group defects in bulk crystals, placed in the middle of such stacks' channels, HSE06 gave a value for 43, and was 0.13 eV off on average (7% of the gap). That missed our marks, but beat predicting no change between like cases. Against 24 measured levels of transition metals placed likewise, HSE06 was 0.18 eV off on average (13% of the gap). That passed our check. Against 9 measured levels in insulators, which are less surely assigned, HSE06 gave a value for 7, and was 0.54 eV off on average (8% of the insulator's calculated gap), mostly too low. That missed our marks, but beat predicting no change between like cases. Against 36 measured valence offsets at insulators, HSE06 was 0.73 eV off on average (36% of their size), mostly too low. That missed our marks, but beat predicting no change between like cases. HSE06's isotropic hyperfine couplings were a median of 22% from 9 measured ones. That missed our marks, but beat predicting no change between like cases. On SiO₂ on relaxed Si₀.₇₅Ge₀.₂₅(001): The alloy's order has two planes of pure Si and two of half Ge in turn, which a trend with depth will follow."}, {"for": ["50%: a dangling bond on Ge, backed by two Si and one Ge, with Si₀.₅Ge₀.₅"], "about": "Plane-wave PAW DFT, with waves that fade out about a cutoff of 510 eV and end at 561, the one k-point (¼, ¼, ¼) and 0.01 eV of Gaussian smearing. The meta-GGA r²SCAN and the screened hybrid HSE06 each relaxed all the atoms, at a fixed lattice. The learned potential PET-MAD proposed the forms. Each defect is in its lowest held charge, and a group such as OH is whole unless a note says otherwise. A layer's band edges are calculated apart, in the same functional on a k-mesh, and lined up by the potential at its inner atoms. They are the bulk material's, and lack a thin layer's confinement, though a monolayer's are those of the lone sheet. A crystal's have r²SCAN's shift from spin–orbit coupling, which nothing else has, and a glass's lie in the tails of its bands. Against 10 measured activation energies of H₂'s reaction with dangling bonds and of the H's loss, with zero-point terms, HSE06 was 0.35 eV off on average (16% of their size). That missed our marks, but beat predicting no change between like cases. The others' mean misses were: HISS 0.36 eV (17%), r²SCAN 0.39 eV (18%). At the Si and Ge of a channel, its barriers counted from H₂ in the gas were on average 0.33 eV too low (21%), and its energies to free an H atom 0.48 eV too high (18%). Some of the measured barriers count from H₂ dissolved in the oxide, which could move that first error by 0.1 eV (6%) either way. Those are all in Si, SiGe, SiC or SiO₂, and no other material's, passivant's or step's energy was checked. r²SCAN's anharmonic X–H stretches were on average 2.6% from 12 measured ones, some of them on free surfaces. That failed our check, as it did no better between like cases than predicting no change. Against 10 measured levels of dangling bonds at Si and SiC under SiO₂, HSE06 was 0.58 eV off on average (28% of the gap). That failed our check, as it did no better between like cases than predicting no change. On Si its +1/0 levels were on average 0.31 eV too low (28%), and its 0/−1 levels 0.13 eV too high (12%). On SiC those of a C adatom over a second-layer C, which may not be the measured centre, were 2.01 eV too high (62%). Against 46 measured levels of main-group defects in bulk crystals, placed in the middle of such stacks' channels, HSE06 gave a value for 43, and was 0.13 eV off on average (7% of the gap). That missed our marks, but beat predicting no change between like cases. Against 24 measured levels of transition metals placed likewise, HSE06 was 0.18 eV off on average (13% of the gap). That passed our check. Against 9 measured levels in insulators, which are less surely assigned, HSE06 gave a value for 7, and was 0.54 eV off on average (8% of the insulator's calculated gap), mostly too low. That missed our marks, but beat predicting no change between like cases. Against 36 measured valence offsets at insulators, HSE06 was 0.73 eV off on average (36% of their size), mostly too low. That missed our marks, but beat predicting no change between like cases. HSE06's isotropic hyperfine couplings were a median of 22% from 9 measured ones. That missed our marks, but beat predicting no change between like cases. For SiO₂ on relaxed Si₀.₅Ge₀.₅(001), the HSE06 barrier for electrons from Si₀.₅Ge₀.₅ into amorphous SiO₂, as a mean over its interfaces, is 0.82 eV (27%) under one laboratory's measurement. "}, {"for": ["75%: a dangling bond on Ge, backed by two Ge and one Si, with Si₀.₂₅Ge₀.₇₅"], "about": "Plane-wave PAW DFT, with waves that fade out about a cutoff of 510 eV and end at 561, the one k-point (¼, ¼, ¼) and 0.01 eV of Gaussian smearing. The meta-GGA r²SCAN and the screened hybrid HSE06 each relaxed all the atoms, at a fixed lattice. The learned potential PET-MAD proposed the forms. Each defect is in its lowest held charge, and a group such as OH is whole unless a note says otherwise. A layer's band edges are calculated apart, in the same functional on a k-mesh, and lined up by the potential at its inner atoms. They are the bulk material's, and lack a thin layer's confinement, though a monolayer's are those of the lone sheet. A crystal's have r²SCAN's shift from spin–orbit coupling, which nothing else has, and a glass's lie in the tails of its bands. Against 10 measured activation energies of H₂'s reaction with dangling bonds and of the H's loss, with zero-point terms, HSE06 was 0.35 eV off on average (16% of their size). That missed our marks, but beat predicting no change between like cases. The others' mean misses were: HISS 0.36 eV (17%), r²SCAN 0.39 eV (18%). At the Si and Ge of a channel, its barriers counted from H₂ in the gas were on average 0.33 eV too low (21%), and its energies to free an H atom 0.48 eV too high (18%). Some of the measured barriers count from H₂ dissolved in the oxide, which could move that first error by 0.1 eV (6%) either way. Those are all in Si, SiGe, SiC or SiO₂, and no other material's, passivant's or step's energy was checked. r²SCAN's anharmonic X–H stretches were on average 2.6% from 12 measured ones, some of them on free surfaces. That failed our check, as it did no better between like cases than predicting no change. Against 10 measured levels of dangling bonds at Si and SiC under SiO₂, HSE06 was 0.58 eV off on average (28% of the gap). That failed our check, as it did no better between like cases than predicting no change. On Si its +1/0 levels were on average 0.31 eV too low (28%), and its 0/−1 levels 0.13 eV too high (12%). On SiC those of a C adatom over a second-layer C, which may not be the measured centre, were 2.01 eV too high (62%). Against 46 measured levels of main-group defects in bulk crystals, placed in the middle of such stacks' channels, HSE06 gave a value for 43, and was 0.13 eV off on average (7% of the gap). That missed our marks, but beat predicting no change between like cases. Against 24 measured levels of transition metals placed likewise, HSE06 was 0.18 eV off on average (13% of the gap). That passed our check. Against 9 measured levels in insulators, which are less surely assigned, HSE06 gave a value for 7, and was 0.54 eV off on average (8% of the insulator's calculated gap), mostly too low. That missed our marks, but beat predicting no change between like cases. Against 36 measured valence offsets at insulators, HSE06 was 0.73 eV off on average (36% of their size), mostly too low. That missed our marks, but beat predicting no change between like cases. HSE06's isotropic hyperfine couplings were a median of 22% from 9 measured ones. That missed our marks, but beat predicting no change between like cases. For SiO₂ on relaxed Si₀.₂₅Ge₀.₇₅(001), the HSE06 barrier for electrons from Si₀.₂₅Ge₀.₇₅ into amorphous SiO₂, as a mean over its interfaces, is 0.81 eV (26%) under one laboratory's measurement. On SiO₂ on relaxed Si₀.₂₅Ge₀.₇₅(001): The alloy's order has two planes of pure Ge and two of half Ge in turn, which a trend with depth will follow."}], "members": [{"member": "25%: a dangling bond on Ge, backed by three Si, with Si₀.₇₅Ge₀.₂₅", "note": "In HSE06 these two charges are never the lowest together. The stack was built round an H atom at this site, so a larger passivant may have less room than one that was there as the insulator grew. In HSE06's charge −1 the passivant has left the defect's own atoms, and bonds to Si4. In HSE06's charge −2 the passivant has left the defect's own atoms, and bonds to Si4. With the passivant: In HSE06's charge −1 and −2 every held start rebonded, so that the defect left the site at which it was made, or spread into the glass. A level to a charge that stayed includes that rearrangement, which needn't be undone when the carrier returns. With the passivant: In HSE06's charge −1 and −2 the defect's rebonding has left Ge5 short of a bond, about 5 Å away and 0.5 Å into the Si₀.₇₅Ge₀.₂₅ from interface 2, relaxed Si₀.₇₅Ge₀.₂₅(001) under SiO₂. A carrier on such an atom counts as staying at the defect, but the place given and the model of the images don't follow it there. ", "HSE06": 0.98, "HISS": 1.31, "TASK": 0.72, "r²SCAN": 0.68}, {"member": "50%: a dangling bond on Ge, backed by two Si and one Ge, with Si₀.₅Ge₀.₅", "note": "In HSE06 these two charges are never the lowest together. The stack was built round an H atom at this site, so a larger passivant may have less room than one that was there as the insulator grew. In HSE06's charge −1 the passivant has left the defect's own atoms, and bonds to Si4. In HSE06's charge −2 the passivant has left the defect's own atoms, and bonds to Si4. With the passivant: In HSE06's charge −1 and −2 every held start rebonded, so that the defect left the site at which it was made, or spread into the glass. A level to a charge that stayed includes that rearrangement, which needn't be undone when the carrier returns. With the passivant: In HSE06's charge −1 and −2 the defect's rebonding has left Ge5 short of a bond, about 5 Å away and 0.5 Å into the Si₀.₅Ge₀.₅ from interface 2, relaxed Si₀.₅Ge₀.₅(001) under SiO₂. A carrier on such an atom counts as staying at the defect, but the place given and the model of the images don't follow it there. ", "HSE06": 0.85, "HISS": 1.14, "TASK": 0.68, "r²SCAN": 0.58}, {"member": "75%: a dangling bond on Ge, backed by two Ge and one Si, with Si₀.₂₅Ge₀.₇₅", "note": "In HSE06 these two charges are never the lowest together. The stack was built round an H atom at this site, so a larger passivant may have less room than one that was there as the insulator grew. In HSE06's charge −1 the passivant has left the defect's own atoms, and bonds to Si4. In HSE06's charge −2 the passivant has left the defect's own atoms, and bonds to Si4. With the passivant: In HSE06's charge −1 and −2 every held start rebonded, so that the defect left the site at which it was made, or spread into the glass. A level to a charge that stayed includes that rearrangement, which needn't be undone when the carrier returns. With the passivant: In HSE06's charge −1 and −2 the defect's rebonding has left Ge5 short of a bond, about 5 Å away and 0.4 Å into the Si₀.₂₅Ge₀.₇₅ from interface 2, relaxed Si₀.₂₅Ge₀.₇₅(001) under SiO₂. A carrier on such an atom counts as staying at the defect, but the place given and the model of the images don't follow it there. ", "HSE06": 0.71, "HISS": 0.99, "TASK": 0.56, "r²SCAN": 0.44}], "agreement": {"margin": 0.05, "HISS against HSE06": {"on_each_member's_sign": {"agree": 3, "disagree": 0}, "on_each_pair's_order": {"agree": 3, "disagree": 0}, "mean_difference": 0.3, "mean_absolute_difference_as_percent_of_the_mean_size": 35.4, "mean_absolute_difference_in_changes_between_members_as_percent_of_their_mean_size": 18.5}, "TASK against HSE06": {"on_each_member's_sign": {"agree": 3, "disagree": 0}, "on_each_pair's_order": {"agree": 2, "disagree": 0, "too_close_to_tell": 1}, "mean_difference": -0.193, "mean_absolute_difference_as_percent_of_the_mean_size": 22.8, "mean_absolute_difference_in_changes_between_members_as_percent_of_their_mean_size": 40.7}, "r²SCAN against HSE06": {"on_each_member's_sign": {"agree": 3, "disagree": 0}, "on_each_pair's_order": {"agree": 3, "disagree": 0}, "mean_difference": -0.28, "mean_absolute_difference_as_percent_of_the_mean_size": 33.1, "mean_absolute_difference_in_changes_between_members_as_percent_of_their_mean_size": 11.1}}}]}